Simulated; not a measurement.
{"material": "amorphous Al₆₀Si₃₂B₈ oxynitride with 50% N", "family": "silicate glasses and oxynitrides", "design": {"base": "Al", "second": "B", "second_percent": 8, "third": "Si", "third_percent": 32, "fourth": null, "fourth_percent": 0, "nitrogen": 50}, "nominal_atomic_percent": {"Al": 25.77, "B": 3.44, "N": 28.52, "O": 28.52, "Si": 13.75}, "method": "One cell of this glass, which learned potentials quenched from the melt and DFT then relaxed. One cell's values scatter about the glass's. Springs kept the hot anions from pairing. So fast a quench leaves more disorder than a real glass has, and the composition may really crystallise or unmix. VASP then calculated the cells in r²SCAN+rVV10 at one k-point, without spin. A learned potential proposes how the ions follow a strain or a field, and directions in which it slides are pinned. That can leave one cell's modulus a fifth too high. The moduli are Voigt's averages, an upper bound. Neighbours are counted within 1.32 times the cation's usual distance to its three nearest anions, and their means are over the cations. The mean bond length averages each kind of bond's median. The formation energy is from the elements' crystals and molecules, with no correction. The electrons' responses are plain r²SCAN's. The spectrum is of independent electrons on a finer mesh, with the empty bands raised by HSE06's shift. Tauc's line is fitted where α is 30,000 to 200,000 per cm, and no gap is given where it ends well below the cells' lowest transitions. The index is at 633 nm, from ε∞ in a finite field, with that spectrum's dispersion.", "check_against_measurements": {"summary": "Against measurements on dense films and bulk glasses of oxides and oxynitrides, this method's mean error, and its root-mean-square error in a change, were: density 1% low and 5% (45 cases); Young's modulus 18% low and 21% (29 cases); index 1% high and 3% (34 cases); dielectric constant κ 3% low and 37% (76 cases); Tauc gap 13% low and 23% (31 cases, and 1 with no value). Over amorphous materials of all sorts, they were 1% high and 2% for 50 bond lengths, and 1% high and 13% for 53 coordination numbers. No formation energy or thermal conductivity was compared.", "properties": {"density": {"bar": "met", "least_change_taken_as_resolved": "12%"}, "Young's modulus": {"bar": "missed, with an error in a change of 21% (23% among films), against a bar of 11% and 64% for predicting no change", "least_change_taken_as_resolved": "26%"}, "refractive index": {"bar": "missed, with an error in a change of 4.1% among films, against a bar of 3.5% and 19% for predicting no change", "least_change_taken_as_resolved": "7%"}, "dielectric constant κ": {"bar": "missed, with an error in a change of 37% (45% among films), against a bar of 15% and 90% for predicting no change", "least_change_taken_as_resolved": "57%"}, "Tauc gap": {"bar": "missed, with an error in a change of 23%, against a bar of 9% and 39% for predicting no change", "least_change_taken_as_resolved": "26%"}, "mean bond length": {"bar": "missed, with an error in a change of 2.7% among films, against a bar of 2% and 22% for predicting no change", "least_change_taken_as_resolved": "4%"}, "mean coordination number": {"bar": "missed, with an error in a change of 13% (15% among films), against a bar of 10% and 69% for predicting no change", "least_change_taken_as_resolved": "17%"}}}, "caution": "Some of these results are doubtful; see the notes after them.", "atoms_in_the_cell": {"Al": 26, "B": 4, "N": 28, "O": 29, "Si": 13}, "density_g_per_cm3": 2.977, "youngs_modulus_gpa": 181.515, "mean_coordination": 4.116, "mean_bond_length_angstrom": 1.79, "formation_energy_ev_per_atom": -2.082, "static_dielectric_constant": 7.65, "refractive_index": 1.849, "tauc_gap_ev": 4.377, "bulk_modulus_gpa": 124.893, "shear_modulus_gpa": 72.157, "electronic_dielectric_constant": 3.339, "hse06_gap_between_levels_at_gamma_ev": 4.052, "failures": [], "structure_from_the_learned_potential": {"cubic_cell_side_angstrom": 10.326, "positions_angstrom": {"Al": [[3.486, 4.242, 5.765], [6.68, 8.401, 0.643], [9.864, 2.716, 0.42], [5.6, 8.556, 7.54], [3.993, 5.035, 1.123], [9.094, 7.183, 1.952], [7.119, 5.082, 0.403], [1.109, 6.238, 9.844], [2.145, 9.961, 0.852], [8.325, 6.94, 4.84], [0.217, 5.327, 4.469], [1.162, 1.923, 7.618], [6.295, 8.953, 4.143], [7.79, 5.283, 7.716], [5.914, 2.058, 5.13], [2.959, 6.761, 4.87], [4.811, 2.156, 10.153], [0.798, 10.118, 6.114], [0.619, 9.318, 8.791], [10.049, 2.182, 4.521], [3.931, 8.244, 2.025], [2.187, 9.612, 3.807], [5.085, 3.293, 2.867], [4.431, 0.011, 5.517], [6.149, 6.234, 2.491], [7.28, 2.24, 0.994]], "B": [[3.103, 0.053, 8.351], [10.056, 3.902, 8.576], [4.192, 8.594, 9.662], [1.292, 5.814, 1.629]], "N": [[2.325, 5.722, 0.724], [2.675, 0.299, 5.249], [5.566, 0.463, 4.103], [5.848, 4.56, 1.698], [5.66, 9.094, 2.157], [3.238, 8.623, 0.335], [10.226, 1.524, 6.313], [1.456, 2.45, 3.859], [3.766, 8.984, 8.258], [7.464, 6.802, 1.246], [6.484, 7.027, 4.141], [3.733, 1.31, 8.872], [7.904, 9.538, 10.196], [1.175, 7.457, 8.467], [7.402, 5.308, 5.805], [2.503, 2.673, 6.583], [4.159, 2.869, 4.561], [6.474, 5.164, 9.027], [0.505, 9.353, 4.421], [0.458, 9.835, 0.2], [3.152, 0.001, 2.348], [5.391, 1.805, 1.634], [8.978, 3.78, 7.714], [1.74, 0.15, 7.903], [4.6, 3.912, 7.286], [7.495, 2.396, 5.993], [9.418, 3.889, 4.526], [8.877, 1.38, 1.119]], "O": [[10.015, 8.994, 7.221], [9.985, 6.658, 5.834], [6.551, 9.924, 7.882], [8.615, 1.09, 8.319], [9.386, 6.491, 3.516], [1.114, 5.026, 2.782], [6.604, 3.351, 3.939], [4.423, 5.741, 5.192], [4.968, 1.311, 6.585], [6.517, 1.664, 9.693], [2.944, 7.958, 3.575], [5.961, 6.928, 7.031], [0.174, 4.991, 9.195], [1.031, 2.943, 1.228], [0.214, 6.631, 1.118], [5.496, 8.173, 9.642], [0.381, 2.684, 9.03], [8.321, 3.745, 0.554], [2.631, 7.684, 6.278], [9.162, 9.057, 2.22], [4.507, 6.602, 1.939], [4.271, 3.942, 9.913], [8.127, 8.841, 4.609], [8.759, 6.761, 8.074], [3.691, 6.202, 8.416], [1.994, 5.283, 5.125], [5.259, 8.858, 5.743], [9.009, 0.935, 3.813], [3.36, 3.739, 2.231]], "Si": [[7.821, 3.79, 5.026], [2.833, 7.493, 7.844], [7.364, 0.34, 9.014], [9.205, 10.117, 0.821], [8.742, 2.166, 7.076], [3.997, 2.331, 7.445], [1.776, 3.43, 2.534], [5.963, 6.234, 5.57], [4.868, 4.903, 8.619], [10.04, 7.327, 7.327], [2.686, 2.004, 4.924], [9.326, 9.708, 3.833], [4.946, 0.35, 2.486]]}}, "structure_relaxed_by_dft": {"cubic_cell_side_angstrom": 10.312, "positions_angstrom": {"Al": [[3.472, 4.236, 5.757], [6.666, 8.383, 0.645], [9.844, 2.674, 0.418], [5.603, 8.535, 7.563], [3.992, 5.023, 1.116], [9.082, 7.157, 1.93], [7.128, 5.078, 0.389], [1.153, 6.224, 9.787], [2.142, 9.962, 0.873], [8.323, 6.928, 4.839], [0.213, 5.31, 4.448], [1.165, 1.933, 7.621], [6.282, 8.934, 4.138], [7.769, 5.281, 7.707], [5.896, 2.047, 5.129], [2.946, 6.748, 4.859], [4.796, 2.156, 10.148], [0.788, 10.106, 6.121], [0.575, 9.341, 8.784], [10.031, 2.171, 4.516], [3.933, 8.218, 2.021], [2.187, 9.587, 3.817], [5.064, 3.277, 2.871], [4.433, 10.296, 5.537], [6.156, 6.195, 2.49], [7.254, 2.288, 1.02]], "B": [[3.088, 0.07, 8.339], [10.09, 3.921, 8.498], [4.181, 8.595, 9.647], [1.27, 5.77, 1.596]], "N": [[2.332, 5.727, 0.729], [2.677, 0.288, 5.26], [5.554, 0.448, 4.114], [5.865, 4.518, 1.685], [5.656, 9.077, 2.156], [3.239, 8.635, 0.339], [10.206, 1.534, 6.312], [1.454, 2.431, 3.857], [3.758, 8.994, 8.242], [7.445, 6.783, 1.238], [6.48, 7.006, 4.131], [3.714, 1.329, 8.869], [7.892, 9.523, 10.191], [1.179, 7.51, 8.46], [7.389, 5.297, 5.801], [2.498, 2.67, 6.568], [4.153, 2.865, 4.553], [6.46, 5.158, 9.016], [0.508, 9.327, 4.432], [0.45, 9.85, 0.221], [3.15, 0.009, 2.37], [5.371, 1.791, 1.637], [8.946, 3.781, 7.724], [1.724, 0.161, 7.9], [4.585, 3.919, 7.283], [7.471, 2.397, 6.003], [9.391, 3.875, 4.49], [8.826, 1.386, 1.161]], "O": [[9.966, 8.986, 7.213], [9.965, 6.644, 5.838], [6.534, 9.924, 7.882], [8.613, 1.085, 8.328], [9.391, 6.492, 3.506], [1.089, 4.991, 2.758], [6.584, 3.347, 3.942], [4.41, 5.742, 5.2], [4.949, 1.313, 6.579], [6.506, 1.68, 9.691], [2.942, 7.938, 3.561], [5.977, 6.913, 7.039], [0.434, 5.022, 8.844], [1.035, 2.903, 1.215], [0.157, 6.533, 1.04], [5.49, 8.16, 9.621], [0.363, 2.688, 9.03], [8.352, 3.765, 0.525], [2.617, 7.68, 6.257], [9.14, 9.029, 2.226], [4.513, 6.573, 1.943], [4.26, 3.945, 9.905], [8.112, 8.819, 4.616], [8.753, 6.74, 8.103], [3.68, 6.219, 8.403], [1.98, 5.27, 5.106], [5.268, 8.82, 5.748], [8.995, 0.92, 3.819], [3.35, 3.736, 2.229]], "Si": [[7.808, 3.782, 5.021], [2.821, 7.516, 7.828], [7.349, 0.35, 9.02], [9.176, 10.116, 0.841], [8.726, 2.165, 7.086], [3.987, 2.338, 7.446], [1.767, 3.407, 2.527], [5.955, 6.231, 5.568], [4.854, 4.912, 8.606], [10.03, 7.314, 7.338], [2.686, 1.99, 4.922], [9.316, 9.677, 3.84], [4.935, 0.344, 2.499]]}}, "notes_on_the_results": {"known_limit": "Over the 6 cells of amorphous Al₆₀Si₃₂B₈ oxynitride with 50% N, 2 of the 20 B atoms have only two neighbours. The learned potential's fast quench often leaves such atoms, so boron's coordination here, and the properties that depend on it, needn't be a real glass's."}, "run_times": ["melt and quench on the learned potential PET-MAD-S 1.6 (with VASP's single points, to correct its pressure), 6 runs (98 to 100 atoms): 6,327 to 6,947 s each on 4 vCPUs (AMD EPYC).", "r²SCAN+rVV10 relaxation in VASP, 6 runs (98 to 100 atoms): 274 to 588 s each on 16 vCPUs (AMD EPYC).", "r²SCAN response to a field in VASP, 4 runs (98 to 100 atoms): 749 to 913 s each on 16 vCPUs (AMD EPYC).", "r²SCAN+rVV10 force constants in VASP, 4 runs (98 to 100 atoms): 453 to 572 s each on 16 vCPUs (AMD EPYC).", "r²SCAN+rVV10 elastic constants in VASP, 6 runs (98 to 100 atoms): 512 to 801 s each on 16 vCPUs (AMD EPYC, Intel Xeon).", "HSE06 levels in VASP, 4 runs (98 to 100 atoms): 100 to 166 s each on 16 vCPUs (AMD EPYC).", "r²SCAN optical spectrum in VASP, 4 runs (98 to 100 atoms): 390 to 600 s each on 16 vCPUs (AMD EPYC)."]}